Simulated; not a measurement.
{"formula": "RbBe2MoF8", "space_group": "R-3", "property": "refractive index and optical absorption", "method": {"name": "r²SCAN+U by independent particles, moved to HSE06's gap, without excitons, local fields, phonons or spin–orbit coupling", "program": "dft", "known_error": "We have no test on magnets, and in our tests on 54 other crystals with direct gaps over 1.2 eV, it missed the refractive index measured below the gap by 3% on average."}, "notes": ["In a magnet one shift for all transitions is crude, and those within an ion's own shell, which colour many such crystals, are missing.", "The onsets share the error of HSE06's gap. In our one test on a magnet of a 4d or 5d metal HSE06's gap was about 2 eV wider than the measured one, and in 44 magnetic insulators of 3d metals it missed by 0.7 eV on average.", "Coordinates of k are in the reciprocal axes of the conventional cell.", "The remaining notes are on the crystal's structure and ground state.", "The gap in r²SCAN+U may be too narrow, but a U on Mo or W can also open a gap in a crystal that is really a metal.", "r²SCAN+U can choose the wrong magnetic order, or give one to a crystal that really has none."], "caution": "The crystal's structure or ground state is in some doubt; see the notes after the results.", "structure": {"cell": {"a": 4.874, "c": 24.562}, "sites": [["Rb", "3a", 0, 0, 0], ["Be", "6c", 0, 0, 0.2411], ["Mo", "3b", 0, 0, 0.5], ["F", "6c", 0, 0, 0.3013], ["F", "18f", 0.0169, 0.308, 0.2172]], "relaxed_in": "r²SCAN+U (U = 2.7 eV on Mo)", "starting_structure": "a calculated one from the Alexandria database"}, "values": {"refractive_index_at_long_wavelengths": 1.46, "electronic_permittivity": 2.12, "refractive_index_at_589_nm": 1.47, "refractive_index_at_589_nm_by_polarisation": {"across c": 1.46, "along c": 1.47}, "birefringence_at_long_wavelengths": 0.005, "birefringence_at_589_nm": 0.005, "abbe_number": 77, "onset_of_direct_absorption_at_1_per_μm_eV": 7.21, "onset_above_band_gap_eV": 2.58, "onset_of_direct_absorption_at_10_per_μm_eV": 7.38, "direct_absorption_at_589_nm_per_μm": 0, "efficiency_of_an_ideal_solar_cell_0.5_μm_thick_by_direct_absorption_percent": 0.0}, "ground_state": {"method": "r²SCAN+U", "program": "dft", "energy_above_hull_meV_per_atom": 5, "magnetic_order": "ferromagnetic", "kind_of_order_is_decided_in_this_method": false}, "notes_on_the_results": {"notes": ["Every transition is moved up by 0.03 eV, which makes the least direct gap 5.36 eV, as in HSE06. The band gap in HSE06 is 4.63 eV, and without a phonon or the flip of a spin nothing is absorbed between the two.", "The transition across r²SCAN+U's least direct gap, at a point near k = (0.31, −0.18, 1.34), is forbidden or nearly so: its Kane energy 2|p|²/m is under 0.01 eV. No transition at that point up to 3.0 eV higher has a mean Kane energy of 1 eV.", "Direct absorption that is under 1 per μm, but can still matter in a thick piece, begins at the least direct gap of 5.36 eV.", "The polarisations' onsets lie close together: their spread, from where one reaches 1 per μm to where all do, is 0.03 eV.", "Up to 12 eV, the mean ε₂, smoothed by 0.1 eV, has peaks of 0.42 at 7.5 eV, 1.7 at 8.8 eV, 1.6 at 9.8 eV and 1.5 at 10.6 eV.", "The remaining notes are on the crystal's structure and ground state.", "The magnetic order is undecided, since the lowest states are too close to rank with confidence."]}, "run_times": {"this_property": ["HSE06 single point with band energies (12 atoms, 32 k-points, bands at 1 k-point, spin-polarised): 15 s on 16 vCPUs (Intel Xeon).", "PBEsol+U single point (12 atoms, 25 k-points, spin-polarised): 4 s on 4 vCPUs (AMD EPYC).", "HSE06 single point (12 atoms, 32 k-points, spin-polarised): 14 s on 16 vCPUs (Intel Xeon).", "r²SCAN+U single point with independent-particle optics (12 atoms, 256 k-points, 85 bands, k·p interpolation between the k-points, spin-polarised): 28 s on 16 vCPUs (Intel Xeon).", "r²SCAN+U single point with independent-particle optics (12 atoms, 256 k-points, 1 k-point for the optics, 29 empty bands, spin-polarised): 15 s on 16 vCPUs (AMD EPYC).", "Together these used 19 vCPU-minutes."]}}